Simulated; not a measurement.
{"formula": "KCN", "space_group": "Pmmn", "property": "the elastic constants, and the bulk, shear and Young's moduli", "method": {"name": "small strains, starting from the crystal as relaxed in PBE", "program": "our DFT code", "run_in": "PBE", "as_run": ["Our DFT code strained the relaxed crystal, in PBE."], "by_quantity": ["bulk modulus: PBE, Hill's mean", "elastic constant C₁₁, elastic constant C₁₂, elastic constant C₁₃, elastic constant C₃₃, elastic constant C₄₄, elastic constant C₆₆: PBE; in the model cell's axes, which needn't be the real crystal's"], "in_general": "The cell is strained slightly along each independent direction, its atoms are relaxed, and the elastic constants are read from the stresses, in the ground state's own method and magnetic order. The moduli are Hill's means for a dense polycrystal at 0 K. They say how a perfect crystal gives at first, and nothing of when it yields or breaks. Our DFT code, VASP or ABINIT gives the forces and stresses, and our own scripts fit the constants to them. Outside our DFT code they also relax the atoms, and they correct VASP's stress for its cutoff.", "caveats": ["At room temperature it is cubic, with its CN ions oriented at random. This is the ordered orthorhombic form that it takes when cold."]}, "notes": ["Our DFT code strained the relaxed crystal, in PBE."], "caution": "Some of these results are doubtful; see the notes after them.", "structure": {"origin_choice": 2, "cell": {"a": 4.253, "b": 6.234, "c": 5.341}, "sites": [["K", "2a", 0.25, 0.25, 0.23], ["C", "2b", 0.25, 0.75, 0.3556], ["N", "2b", 0.25, 0.75, 0.1352]], "relaxed_in": "PBE", "starting_structure": "a calculated one from the Materials Cloud three-dimensional crystals database, as copied in the data set Massive Atomic Diversity"}, "values": {"bulk_modulus_in_GPa": 15, "shear_modulus_in_GPa": 5, "Young's_modulus_in_GPa": 14}, "notes_on_the_results": {"notes": ["Elastic constants in GPa (atoms relaxed under strains of about 1%, x along a and y in the plane of a and b): C₁₁ = 25.2, C₁₂ = 4.4, C₁₃ = 15.9, C₂₂ = 26.8, C₂₃ = 6.1, C₃₃ = 36.0, C₄₄ = 1.5, C₅₅ = 6.7, C₆₆ = 4.7.", "A polycrystal, by Hill's mean: bulk modulus 15.1 GPa, shear modulus 5.3 GPa, Young's modulus 14.3 GPa, Poisson's ratio 0.34. The crystal is so anisotropic that the mean is only a rough guide, since Reuss's and Voigt's bounds put the shear modulus between 3.9 and 6.7 GPa."]}, "run_times": {"this_calculation": ["Our DFT code, PBE relaxation in a fixed cell for the elastic constants, 7 runs (6 atoms, 120 k-points): from 3 s (1 step) to 17 s (6 steps) on 4 vCPUs, summing to 75 s."]}}